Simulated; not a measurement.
{"fragment": "Ni(cyclo[CCHCHCHCH])", "formula": "NiC5H4", "face": "NiSi(111)", "about": "Part of a network of reactions for the thermal atomic layer deposition of NiSi on itself. The slab was cut from the crystal at rev-vdW-DF2's lattice (a = 5.156, b = 3.364, c = 5.600 Å), and is 8.2 Å thick, with its lowest 57% of atoms held and Ni and Si outermost. In rev-vdW-DF2 it had the lowest surface energy, by only 1 to 3%, of 39 endings of 9 low-index faces that aren't polar, each in its smallest cell, at chemical potentials midway between those of the film's equilibria with its two neighbouring solids. In rev-vdW-DF2's tests of this slab with Cl, CO and an adatom, a finer k-mesh than the energies' moved an energy of adsorption by up to 0.01 eV (0.8%), a wider cell (where the site was the same) by 0.009 eV (0.7%), and more held layers by 0.03 eV (2.3%), where the percentages are of those energies' mean size.", "method": "Plane-wave PAW DFT. rev-vdW-DF2 made the structures and vibrations, from starts that learned potentials proposed, and r²SCAN+rVV10, optB88-vdW and RPBE are single points on those structures. optB88-vdW is close kin to rev-vdW-DF2, so their agreement shows little, and RPBE has no dispersion, so it binds large fragments too weakly. A star marks what is adsorbed. Each fragment is alone in its cell on a clean face, where a film that grows is crowded and rough. Energies are electronic, with no zero-point energy unless they say so. The slab is Ni42Si48, with its lowest 51 atoms held, in a cell of 1.16 nm² by 25 Å, with a dipole correction. Its k-mesh is 2×2 shifted for structures and 3×3 shifted for energies, which are extrapolated from a Gaussian smearing of 0.2 eV. Each energy had a search for lower electronic states. rev-vdW-DF2's also tested for a magnet, and the other methods have spin only where it found one. Free molecules and solids were relaxed in rev-vdW-DF2 too, in cells and meshes of their own, and each method has one cutoff for them and the slab. Atoms count as bonded within 1.22 times the sum of their covalent radii plus 0.1 Å, and hollows of different stacking aren't told apart. Wavenumbers are with the slab held still, so by the reduced mass the stretch of a bond to one of its atoms is too low, by up to about half where that atom is much the lighter.", "search": "The learned potential PET-MAD relaxed 112 starts, which were made by docking it at random sites. It then tried 96 changes to the lowest. Another learned potential relaxed 144 more starts. DFT relaxed 5 of the proposed structures.", "known_errors": ["Against 9 binding energies of H, O and small molecules on Ru, Rh and Ir, derived from measurements, the mean absolute error was 0.33 eV (29% of the mean size) in rev-vdW-DF2, 0.49 (43%) in r²SCAN+rVV10, 0.33 (29%) in optB88-vdW and 0.29 (25%) in RPBE. In rev-vdW-DF2, all of them were too strong. RPBE's error is mostly that of NH₃ and two alkanes, which it binds too weakly or not at all. In rev-vdW-DF2, 7 differences between them of over 0.2 eV (0.61 on average) were 25% off, and 100% had the right sign. So rev-vdW-DF2 missed our pass mark (0.2 eV and 25%, with differences under 50% off and 85% right in sign). Trends between faces are barely tested. No measured case had a halogen, a precursor or a large ligand, or was on Mo or a compound.", "In all 26 whole reactions that were checked against tabulated enthalpies (of metal halides, carbonyls and RuO₄), all four methods put the way from the gaseous precursor to the film too far uphill, by a mean 1.6 to 1.9 eV a molecule (47% to 57% of the mean size). Their spread doesn't show this error, and how it's shared among the steps is unknown.", "A random 75 early fragments were searched again, about three times as hard and from another seed. In rev-vdW-DF2 that found a state over 0.1 eV lower (3% of a mean formation energy) in 6 of them, by at most 0.8 eV. The larger ones among them had had about 50 to 65 starts on PET-MAD, where later ones have 112."], "formation_energy_eV": {"reaction": "Ni(solid) + 5 CH4(g) → Ni(cyclo[CCHCHCHCH])* + 8 H2(g)", "rev-vdW-DF2": 4.52, "r²SCAN+rVV10": 5.05, "optB88-vdW": 4.56, "RPBE": 5.86, "range": "1.34 eV, 27% of their mean size (0.53 eV without RPBE)", "signs": "agree"}, "in_rev-vdW-DF2": {"bonded": "Ni to 2 Ni and 3 Si; C to 1 Si", "bonds_to_the_slab_Å": {"Ni1–Si(s)": [2.27, 2.29, 2.75], "Ni1–Ni(s)": [2.54, 2.73], "C2–Si(s)": [1.88]}, "own_bonds_Å": {"Ni1–C2": 2.06, "Ni1–C3": 2.12, "C2–C3": 1.45, "Ni1–C5": 2.23, "C3–C5": 1.42, "Ni1–C7": 2.2, "C5–C7": 1.42, "Ni1–C9": 2.11, "C2–C9": 1.44, "C7–C9": 1.43}, "bader_charge_e": -0.84, "bader_charges_e": {"Ni1": 0.04, "C2": -0.76, "C3": -0.1, "C5": -0.08, "C7": -0.08, "C9": -0.11}, "work_function_eV": {"clean": 4.92, "with_it": 4.39}, "d_band_centre_of_the_bonded_atoms_when_clean_eV": -2.1, "largest_move_of_a_slab_atom_Å": 0.14, "poses_and_their_eV_above_it_on_the_structures_mesh": [["Ni to 2 Ni and 3 Si; C to 1 Si", 0.0], ["Ni to 2 Ni and 3 Si; C to 1 Si", 0.3], ["Ni to 2 Ni and 3 Si; C to 1 Ni and 1 Si", 0.39], ["Ni to 1 Ni and 2 Si; C to 1 Si", 0.43], ["Ni to 2 Ni and 3 Si; C to 1 Si (×2)", 0.46]], "structure_Å": "Ni1 0.00 0.00 0.83; C2 1.70 -0.63 1.80; C3 1.41 0.73 2.23; H4 2.05 1.59 2.03; C5 0.17 0.78 2.90; H6 -0.31 1.67 3.30; C7 -0.35 -0.54 2.93; H8 -1.31 -0.85 3.36; C9 0.58 -1.41 2.29; H10 0.48 -2.49 2.18; Ni(s) 1.50 0.73 -1.34; Si(s) -0.55 1.69 -0.59; Si(s) -0.83 -1.82 -0.30; Ni(s) -2.31 0.06 -0.23; Si(s) 2.49 -0.94 0.13"}, "run_times": ["a search for a fragment's poses with the learned potential PET-MAD (100 atoms): 807 s on 16 vCPUs (AMD EPYC).", "relaxations with a learned potential, and not DFT (100 atoms): 26 s on one shared H100.", "rev-vdW-DF2 relaxation of a slab, 6 runs (90 to 100 atoms): 40 to 275 s each on 16 vCPUs (AMD EPYC).", "rev-vdW-DF2 single point on a slab, with a search for lower electronic states, 3 runs (90 to 100 atoms): 27 to 351 s each on 16 vCPUs (AMD EPYC).", "r²SCAN+rVV10 single point on a slab, with a search for lower electronic states, 2 runs (90 to 100 atoms): 126 to 197 s each on 16 vCPUs (AMD EPYC).", "optB88-vdW single point on a slab, with a search for lower electronic states, 2 runs (90 to 100 atoms): 44 to 78 s each on 16 vCPUs (AMD EPYC).", "RPBE single point on a slab, with a search for lower electronic states, 2 runs (90 to 100 atoms): 29 to 57 s each on 16 vCPUs (AMD EPYC).", "rev-vdW-DF2 force constants of an adsorbate by finite differences in the DFT code, 2 runs (100 atoms): 560 to 721 s each on 16 vCPUs (AMD EPYC)."]}